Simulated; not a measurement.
{"formula": "MgMnO2", "space_group": "Fd-3m", "property": "electric field gradients and quadrupole couplings", "method": {"name": "r²SCAN+U (U = 1.7 eV on Mn)", "program": "dft", "known_error": "In our tests on 74 crystals, none a known magnet or with a U, 83 quadrupole couplings lay typically 10% from the measured ones, but small ones can be far off, and in four salts with nearly degenerate d orbitals Fe's Mössbauer splittings were mostly 1.6 to 3 times too large."}, "notes": ["The gradients are for atoms at rest. Vzz is the tensor's principal value of largest size. A coupling is the size of eQVzz/h, for the isotope's tabulated quadrupole moment Q (Stone, IAEA, INDC(NDS)-0833, 2021).", "The gradients are those of the magnetic state, whose order, uneven filling of the orbitals or slight distortion can give a site a gradient or an asymmetry that the structure's symmetry forbids. Where it makes a site's atoms differ, the largest is given. An NQR line leaves out the hyperfine field of that order, which would split it.", "The remaining notes are on the crystal's structure and ground state.", "In our tests on oxides of divalent Mn or Ni, the gap in r²SCAN with a U was mostly too narrow, by up to 1.8 eV.", "r²SCAN+U can choose the wrong magnetic order, or give one to a crystal that really has none."], "caution": "The crystal's structure or ground state is in some doubt; see the notes after the results.", "structure": {"origin_choice": 2, "cell": {"a": 8.661}, "sites": [["Mg", "16c", 0, 0, 0], ["Mn", "16d", 0.5, 0.5, 0.5], ["O", "32e", 0.2448, 0.2448, 0.2448]], "relaxed_in": "r²SCAN+U (U = 1.7 eV on Mn)", "starting_structure": "a calculated one from the Materials Project"}, "values": {"sites": {"Mg": {"Vzz_1e21_V_per_m2": -0.36, "asymmetry": 0.11, "isotope": "25Mg", "quadrupole_coupling_size_MHz": 1.75, "highest_NQR_line_MHz": 0.524}, "Mn": {"Vzz_1e21_V_per_m2": 0.95, "asymmetry": 0.04, "Vzz_axis": "along ⟨111⟩", "isotope": "55Mn", "quadrupole_coupling_size_MHz": 7.61, "highest_NQR_line_MHz": 2.28}, "O": {"Vzz_1e21_V_per_m2": 0.039, "asymmetry": 0.63, "isotope": "17O", "quadrupole_coupling_size_MHz": 0.024, "highest_NQR_line_MHz": 0.007}}}, "ground_state": {"method": "r²SCAN+U", "program": "dft", "energy_above_hull_meV_per_atom": 19, "magnetic_order": "antiferromagnetic"}, "notes_on_the_results": {"notes": ["Among the atoms of Mn, Vzz lies along 4 different directions.", "By Löwdin's projections, Mn's d orbitals hold 5.29 electrons, and dxy + dx²−y² − (dxz + dyz)/2 − dz² is +0.01, with z along the axis of Vzz. These counts move charge from anions to cations, so they compare only between sites with like neighbours, and to about 0.03 electron. A positive imbalance makes Vzz more positive, but uneven p orbitals, which aren't counted, often outweigh it.", "The remaining notes are on the crystal's structure and ground state.", "In its magnetic order, a distortion shifts atoms by up to 0.02 Å, which is averaged out in the structure that is given."]}, "run_times": {"this_property": ["r²SCAN+U single point with electric field gradients (32 atoms, 108 k-points, spin-polarised): 21 s on 16 vCPUs (AMD EPYC).", "r²SCAN+U single point (32 atoms, 108 k-points, spin-polarised): 61 s on 16 vCPUs (Intel Xeon).", "Together these used 22 vCPU-minutes."]}}